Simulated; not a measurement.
{"step": "HCOOH* → HCO* + OH*", "covered_by": "CO*, 6 in the cell, or 5.9 a nm²", "face": "Ru(0001)", "about": "Part of a network of reactions for the thermal atomic layer deposition of Ru on itself. The slab was cut from the crystal at rev-vdW-DF2's lattice (a = 2.711, c = 4.276 Å), and is 6.4 Å thick, with its lowest 50% of atoms held. In rev-vdW-DF2's tests of this slab with Cl, CO and an adatom, a finer k-mesh than the energies' moved an energy of adsorption by up to 0.01 eV (0.5%), a wider cell (where the site was the same) by 0.01 eV (0.6%), and more held layers by 0.07 eV (3.3%), where the percentages are of those energies' mean size.", "method": "Plane-wave PAW DFT in our DFT code. rev-vdW-DF2 made the structures and vibrations, from starts that learned potentials proposed, and r²SCAN+rVV10, optB88-vdW and RPBE are single points on those structures. optB88-vdW is close kin to rev-vdW-DF2, so their agreement shows little. RPBE has no dispersion, so it binds large fragments too weakly, to the slab and to each other. A star marks what is adsorbed. Energies are electronic, with no zero-point energy unless they say so. PET-MAD ran with D3 dispersion. The slab is Ru64, with its lowest 32 atoms held, in a cell of 1.02 nm² by 22.5 Å, with a dipole correction. Its k-mesh is 2×2 shifted for structures and 3×3 shifted for energies, which are extrapolated from a Gaussian smearing of 0.2 eV. Each energy had a search for lower electronic states. rev-vdW-DF2's also tested for a magnet, and the other methods have spin only where it found one. In a bond or a structure the slab's atoms are marked (s) and the layer's (l), and z is from the slab's highest atom under the layer alone. Atoms count as bonded within 1.22 times the sum of their covalent radii plus 0.1 Å, and hollows of different stacking aren't told apart. Wavenumbers are with the slab held still, so by the reduced mass the stretch of a bond to one of its atoms is too low, by up to about half where that atom is much the lighter. The layer is held still too, so the stretch of a heavy atom's bond to one of its light atoms can be several times too low. The layer's copies are spectators, and whatever the equation names is added to them. Every structure has that same count, which stay whole on the slab but are arranged anew, and its energy is taken against the layer alone, as its own search arranged it, which needn't be the lowest way. What is added can squeeze the spectators into the rest of a small cell, which can cost more than on a wide face at this coverage. Only a metal atom that is added, bare or in a complex, may bond to spectators, and not if one of its ligands is their like. Any other bond to one counts as another species, and so as another step. Whether such a layer would form, or last at a process's temperature, isn't tested here. Each reactant and product is at its lowest found, in a cell of its own with the whole layer.", "the_layer_alone_in_rev-vdW-DF2": {"copies_by_their_bonds": {"C to 1 Ru": 6}}, "search": "The learned potential PET-MAD began 18 scans and 40 guesses with the bonds half made, tried tops in 64 further arrangements of the spectators, and refined the lowest. DFT tried 3 of its lowest paths, and a lower one may exist. Moves between sites, of the spectators too, are taken to be faster than the step.", "known_errors": ["Against 15 barriers of small molecules on Ru, Rh, Ir and NiAl, derived from measurements (three are those of functionals that match molecular beams, one of them RPBE), the mean absolute error was 0.41 eV (46% of the mean size) in rev-vdW-DF2, 0.50 (55%) in r²SCAN+rVV10, 0.35 (39%) in optB88-vdW and 0.16 (18%) in RPBE. On average rev-vdW-DF2 put the 7 from the gas 0.56 eV (77%) too low, the 5 splittings on the surface 0.29 eV (31%) too low and the 3 recombinations 0.28 eV (22%) too high. In rev-vdW-DF2, 29 differences between them of over 0.2 eV (0.87 on average) were 58% off, and 86% had the right sign. So rev-vdW-DF2 missed our pass mark (0.2 eV and 25%, with differences under 50% off and 85% right in sign). RPBE met it. Trends between faces are barely tested. No measured case had a halogen, a precursor or a large ligand, or was on Mo or a silicide.", "That check is of clean faces. Among spectators only two values were checked, water's binding among O on Ru and CO's barrier to burning among O on Rh (with 0.44 of a layer, against the measured 0.5), and the mean absolute error was 0.18 eV (20% of the mean size) in rev-vdW-DF2, 0.33 (37%) in r²SCAN+rVV10, 0.18 (21%) in optB88-vdW and 0.27 (30%) in RPBE. These are too few for a pass.", "A lower arrangement may exist. A fragment that is no step's reactant has seldom had such a start.", "Of 161 random states and tops on covered faces, a search twice as long from another seed found one lower by over 0.1 eV for 29 (18%), by 1.12 eV at most, and only a higher one for 25. It found one for 1 of the 2 that had none.", "In 14 random cases with no spin in the narrower cells, VASP's r²SCAN+rVV10 gave the saddles' heights over their two ends within 0.008 eV of this program's on average (1.0% of their mean size), and 0.04 eV at worst."], "outcome": "The top is a saddle that was converged on DFT's forces, with a negative curvature along its mode. DFT relaxations from its two sides gave the structures before and after it. Those could stop at 0.05 eV/Å, so either may be a shelf and no true minimum.", "top_above_the_reactants_eV": {"covered": {"rev-vdW-DF2": 0.56, "r²SCAN+rVV10": 0.46, "optB88-vdW": 0.43, "RPBE": 0.48, "range": "0.13 eV, 27% of their mean size (0.13 eV without RPBE)"}, "clean": {"rev-vdW-DF2": 0.26, "r²SCAN+rVV10": 0.23, "optB88-vdW": 0.25, "RPBE": 0.57}}, "top_above_the_free_molecule_eV": {"covered": {"rev-vdW-DF2": -0.48, "r²SCAN+rVV10": -0.73, "optB88-vdW": -0.5, "RPBE": 0.85, "range": "1.58 eV, 247% of their mean size (0.25 eV without RPBE)", "signs": "differ, but only by RPBE's"}, "clean": {"rev-vdW-DF2": -0.58, "r²SCAN+rVV10": -0.79, "optB88-vdW": -0.61, "RPBE": 0.38}}, "top_above_the_products_eV": {"covered": {"rev-vdW-DF2": 0.92, "r²SCAN+rVV10": 0.9, "optB88-vdW": 0.78, "RPBE": 0.65, "range": "0.27 eV, 33% of their mean size (0.14 eV without RPBE)"}, "clean": {"rev-vdW-DF2": 0.77, "r²SCAN+rVV10": 0.88, "optB88-vdW": 0.71, "RPBE": 0.62}}, "reaction_energy_eV": {"covered": {"rev-vdW-DF2": -0.35, "r²SCAN+rVV10": -0.44, "optB88-vdW": -0.35, "RPBE": -0.17, "range": "0.27 eV, 82% of their mean size (0.09 eV without RPBE)", "signs": "agree"}, "clean": {"rev-vdW-DF2": -0.51, "r²SCAN+rVV10": -0.65, "optB88-vdW": -0.46, "RPBE": -0.05}}, "rise_of_the_top_from_the_clean_face_eV": {"rev-vdW-DF2": 0.09, "r²SCAN+rVV10": 0.06, "optB88-vdW": 0.1, "RPBE": 0.46, "range": "0.40 eV, 225% of their mean size (0.04 eV without RPBE)", "signs": "agree"}, "rates": {"about": "By transition-state theory, at kT/h over the highest in free energy of the top and the two sides, with no tunnelling, diffusion or count of equivalent paths. Where two fragments meet, a constant is per site, and is to be multiplied by both coverages. The adsorbate's atoms vibrate harmonically on a rigid slab, with imaginary modes and those under 50 cm⁻¹ raised to that, which understates the entropy of what is loosely bound. They leave out the layer's own vibrations and the entropy of its arrangements.", "°C": [200, 300, 400], "forward": {"rev-vdW-DF2_zero_point_change_to_the_top_eV": -0.08, "rev-vdW-DF2_prefactor_over_the_top_at_300_°C_per_s": "2.5e+12", "log10_rate_constant_per_s": {"rev-vdW-DF2": [7.2, 8.2, 8.8], "r²SCAN+rVV10": [8.3, 9.1, 9.6], "optB88-vdW": [8.6, 9.3, 9.8], "RPBE": [8.1, 8.9, 9.5], "range": [1.4, 1.1, 1.0], "range_without_RPBE": [1.4, 1.1, 1.0]}}, "backward": {"rev-vdW-DF2_zero_point_change_to_the_top_eV": 0.03, "rev-vdW-DF2_prefactor_over_the_top_at_300_°C_per_s": "3.3e+12", "log10_rate_constant_per_s": {"rev-vdW-DF2": [2.5, 4.2, 5.4], "r²SCAN+rVV10": [2.6, 4.3, 5.5], "optB88-vdW": [3.9, 5.4, 6.4], "RPBE": [5.3, 6.6, 7.5], "range": [2.8, 2.4, 2.1], "range_without_RPBE": [1.4, 1.2, 1.0]}}, "from_the_gas": {"about": "Of an ideal gas that is trapped at every collision, and then either leaves or takes this step, on 15 sites a nm². It assumes a free way to where the path begins, which may be a ready hole in the layer, so the real chance may be orders of magnitude lower.", "collisions_per_site_and_s_at_10_Pa": [12000.0, 11000.0, 10000.0], "log10_chance_per_collision_if_the_way_in_is_free": {"rev-vdW-DF2": [-0.1, -0.5, -1.0], "r²SCAN+rVV10": [0.0, 0.0, 0.0], "optB88-vdW": [-0.1, -0.4, -0.9], "RPBE": [-13.7, -12.1, -10.9], "range": [13.7, 12.1, 10.9], "range_without_RPBE": [0.1, 0.5, 1.0]}}}, "in_rev-vdW-DF2": {"apart": {"HCOOH*": "O to 1 Ru (×2)", "HCO*": "C to 2 Ru; O to 1 Ru", "OH*": "O to 3 Ru"}, "along_the_path": {"before": {"eV_against_the_top_on_the_structures_mesh": -0.3, "parting_C2–O4_Å": 1.46, "bonded": "O to 1 Ru (×2); C to 1 Ru"}, "top": {"eV_against_the_top_on_the_structures_mesh": 0.0, "parting_C2–O4_Å": 1.82, "bonded": "O to 1 Ru (×2); C to 1 Ru"}, "after": {"eV_against_the_top_on_the_structures_mesh": -0.54, "parting_C2–O4_Å": 2.69, "bonded": "O to 1 Ru; C to 1 Ru; O to 2 Ru"}}, "at_the_top": {"bonds_to_the_slab_Å": {"O1–Ru(s)": [2.13], "C2–Ru(s)": [2.09], "O4–Ru(s)": [2.17]}, "own_bonds_Å": {"O1–C2": 1.28, "C2–H3": 1.1, "O4–H5": 0.98}, "bader_charge_e": -0.65, "bader_charges_e": {"O1": -1.06, "C2": 0.74, "H3": 0.09, "O4": -0.99, "H5": 0.57}, "work_function_eV": {"the_layer_alone": 6.17, "with_it": 5.88}, "wavenumbers_cm-1": "264i 125 183 213 358 372 454 527 553 823 993 1178 1289 2937 3514", "to_the_nearest_spectators_Å": ["H5–C(l) 2.49", "O1–C(l) 2.95", "O1–C(l) 3.16"], "structure_Å": "O1 0.00 0.00 1.92; C2 0.52 -1.16 1.82; H3 1.03 -1.57 2.71; O4 -0.82 -2.40 1.74; H5 -1.38 -2.47 2.54; Ru(s) -0.34 0.62 -0.08; Ru(s) 1.01 -1.65 -0.15; Ru(s) -1.71 -1.74 -0.13; C(l) -3.39 -3.73 1.80; C(l) 0.66 2.87 1.84; C(l) -3.10 0.61 1.87"}}, "notes": ["In RPBE the reactant lies above the free molecule at this structure, so barriers and rates from that state mean little there."], "doubts": ["The barrier to getting through the layer from the gas has no estimate here, and may be what limits this step.", "Some of these results are doubtful; see the notes after them."], "notes_on_the_results": {"doubts": ["In rev-vdW-DF2 1 of 5 starts of HCO* didn't stay as they were. The lowest of those became CO* + H*, 0.77 eV below the given state, which may be short-lived.", "In rev-vdW-DF2 2 of 5 starts of HCO* on the clean face didn't stay as they were. The lowest of those became CO* + H*, 1.00 eV below the given state, which may be short-lived."]}, "run_times": ["a search for a fragment's layers with the learned potential PET-MAD (104 atoms): 2,716 s on 16 vCPUs (AMD EPYC).", "anneals by molecular dynamics, and relaxations with a learned potential, and not DFT (76 atoms): 101 s on one shared H100.", "relaxations with a learned potential, and not DFT (76 atoms): 2 s on one shared H100.", "rev-vdW-DF2 relaxation of a slab in our DFT code, 4 runs (76 atoms): 64 to 133 s each on 16 vCPUs (AMD EPYC).", "rev-vdW-DF2 single point on a slab in our DFT code, with a search for lower electronic states, 3 runs (76 to 81 atoms): 46 to 229 s each on 16 vCPUs (AMD EPYC).", "a search for a fragment's poses with the learned potential PET-MAD (69 atoms): 489 s on 16 vCPUs (AMD EPYC).", "a search for a step's saddles with the learned potential PET-MAD, 2 runs (69 to 81 atoms): 819 to 925 s each on 16 vCPUs (AMD EPYC, Intel Xeon).", "a search for a fragment's poses among spectators with the learned potential PET-MAD (81 atoms): 344 s on 16 vCPUs (AMD EPYC).", "rev-vdW-DF2 search for a saddle and its ends in our DFT code, with the learned potential PET-MAD choosing the steps (81 atoms): 1,029 s on 16 vCPUs (Intel Xeon).", "r²SCAN+rVV10 single point on a slab in our DFT code, with a search for lower electronic states, 2 runs (76 to 81 atoms): 111 to 126 s each on 16 vCPUs (AMD EPYC).", "optB88-vdW single point on a slab in our DFT code, with a search for lower electronic states, 2 runs (76 to 81 atoms): 48 to 117 s each on 16 vCPUs (AMD EPYC, Intel Xeon).", "RPBE single point on a slab in our DFT code, with a search for lower electronic states, 2 runs (76 to 81 atoms): 41 to 83 s each on 16 vCPUs (AMD EPYC, Intel Xeon).", "rev-vdW-DF2 force constants of an adsorbate by finite differences in our DFT code (81 atoms): 491 s on 16 vCPUs (Intel Xeon)."]}